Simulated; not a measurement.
{"formula": "Ti3AlC2", "space_group": "P6_3/mmc", "property": "relaxed structure and ground state", "method": {"name": "r²SCAN", "program": "VASP 6.6.1", "in_general": "The crystal is relaxed with density functional theory in VASP, a plane-wave PAW code, using r²SCAN, a meta-GGA functional, with spin. DFT starts from a learned potential's guess (PET-MAD or PET-OMat) where that lies near the starting structure, and from the starting structure too where the guess goes far. A few collinear magnetic orders are tried wherever a moment survives, and the relaxation keeps the starting symmetry unless such an order lowers it. All this is at 0 K, for perfectly ordered crystals, without zero-point energy, spin–orbit coupling, a Hubbard U or long-range dispersion forces. VASP gives the energies, forces and stresses, and our own optimiser moves the atoms and the cell, with the stress corrected for the finite cutoff."}, "structure": {"cell": {"a": 3.069, "c": 18.641}, "sites": [["Ti", "2a", 0, 0, 0], ["Ti", "4f", "1/3", "2/3", 0.1269], ["Al", "2b", 0, 0, 0.25], ["C", "4f", "1/3", "2/3", 0.5694]], "relaxed_in": "r²SCAN", "starting_structure": "a calculated one from the Materials Project", "before_relaxation": {"space_group": "P6_3/mmc", "cell": {"a": 3.072, "c": 18.624}, "sites": [["Ti", "2a", 0, 0, 0], ["Ti", "4f", "1/3", "2/3", 0.1274], ["Al", "2b", 0, 0, 0.25], ["C", "4f", "1/3", "2/3", 0.5695]]}}, "values": {"volume_Å3_per_atom": 12.67, "density_g_per_cm3": 4.25, "formation_energy_eV_per_atom": -0.883, "cohesive_energy_eV_per_atom": 6.36, "band_gap_eV": 0.0, "magnetic_order": "none"}, "notes_on_the_results": {"notes": ["Relaxed Ti₃AlC₂: space group P6_3/mmc, 12 atoms in the primitive cell, 12.67 Å³ per atom, 4.25 g/cm³", "Neighbours: Ti1 has 6 C at 2.19 Å and 12 Ti (6 at 2.96 and 6 at 3.07 Å) [TiC₆ octahedron]. Ti2 has 3 C at 2.07 Å, 3 Al at 2.90 Å and 9 Ti (3 at 2.96 and 6 at 3.07 Å). Al has 6 Ti at 2.90 Å and 6 Al at 3.07 Å [anticuboctahedron]. C has 6 Ti (3 at 2.07 and 3 at 2.19 Å) [CTi₆ octahedron, angles 88 to 96°].", "Formation energy: −0.883 eV per atom, from ω-Ti (space group P6/mmm, lower in r²SCAN than its usual form), fcc Al (space group Fm-3m) and graphite (space group P6_3/mmc).", "Magnetism: no moments. No lower state came from starting with parallel spins.", "Band gap (r²SCAN): none, so it is a metal. Its electrons could fill whole bands, but these overlap the next by at least 1.87 eV. The density of states at the Fermi level, averaged over about 0.1 eV, is 0.27 per eV per atom."]}, "run_times": {"this_calculation": ["VASP, r²SCAN single point, 4 runs (12 atoms): from 2.4 min (200 k-points, light settings) to 7.6 min (200 k-points, spin-polarised, light settings) on 4 vCPUs (AMD EPYC), summing to 18 min.", "The learned potential PET-OMat, finite-difference Hessian to precondition DFT's relaxation (12 atoms): 12 s on 4 vCPUs (AMD EPYC).", "VASP, r²SCAN relaxation (12 atoms, 200 k-points, 3 steps): 3.8 min on 16 vCPUs (Intel Xeon).", "VASP, r²SCAN single point with band energies (12 atoms, 507 k-points, bands at 90 k-points): 5.0 min on 16 vCPUs (AMD EPYC).", "Together these used 3.5 vCPU-hours."]}}